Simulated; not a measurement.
{"formula": "Hf4NiPd", "space_group": "P4/mcc", "property": "plasma frequency and Fermi velocity", "method": {"name": "r²SCAN", "program": "The DFT code and BoltzTraP2 26.3.1", "known_error": "In our tests on 28 metals, its plasma frequencies missed the measured ones by 13% in the median and were mostly too high, most of all in the magnets Fe and FeSn, at 1.7 and 2.6 times the measured."}, "notes": ["BoltzTraP2 interpolated the bands from 3945 irreducible k-points. The sums over the Fermi surface are at 300 K, without spin–orbit coupling. The plasma frequency is Drude's, unscreened. All electrons are taken to have one mean free path λ, which isn't calculated. Correlations that make electrons heavier are left out."], "structure": {"cell": {"a": 6.49, "c": 5.311}, "sites": [["Hf", "8m", 0.1527, 0.3297, 0], ["Ni", "2a", 0, 0, 0.25], ["Pd", "2c", 0.5, 0.5, 0.25]], "relaxed_in": "r²SCAN", "starting_structure": "a calculated one from the Alexandria database"}, "values": {"plasma_frequency_eV": 1.74, "rms_fermi_velocity_1e5_m_per_s": 2.05, "resistivity_times_mean_free_path_1e-16_ohm_m2": 36.1, "lowest_plasma_frequency_eV": 1.46, "highest_plasma_frequency_eV": 2.2, "resistivity_times_mean_free_path_along_best_axis_1e-16_ohm_m2": 25.5, "resistivity_times_mean_free_path_along_worst_axis_1e-16_ohm_m2": 45.7}, "ground_state": {"method": "r²SCAN", "program": "dft", "energy_above_hull_meV_per_atom": 35, "magnetic_order": "none"}, "notes_on_the_results": {"notes": ["The plasma frequency is 1.46 eV in the ab plane and 2.20 along c, with a root mean square of 1.74. On their own k-mesh, these sums have 0.52 states per eV and atom at the Fermi level.", "The resistivity times λ is 45.7 × 10⁻¹⁶ Ω m² in the ab plane and 25.5 along c, with a harmonic mean of 36.1."]}, "run_times": {"this_property": ["r²SCAN single point with band energies (12 atoms, 180 k-points, bands at 42 k-points): 24 s on 4 vCPUs (AMD EPYC).", "r²SCAN single point with band energies, 14 runs (12 atoms, 180 k-points): from 17 s (bands at 100 k-points) to 97 s (bands at 752 k-points) on 16 vCPUs (Intel Xeon), summing to 13 min.", "BoltzTraP2, band interpolation and Boltzmann transport, 5 runs (12 atoms, 13 bands): from 3 s (42 irreducible k-points) to 15 s (1,504 irreducible k-points) on 4 vCPUs (AMD EPYC), summing to 29 s.", "BoltzTraP2, band interpolation and Boltzmann transport (12 atoms, 13 bands, 3,945 irreducible k-points): 82 s on 32 vCPUs (Intel Xeon).", "Together these used 4.3 vCPU-hours."]}}